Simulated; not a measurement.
{"formula": "Lu2NiGeO6", "space_group": "R-3", "property": "altermagnetism and spin splitting", "method": {"name": "r²SCAN+U (U = 2.4 eV on Ni)", "program": "dft", "known_error": "Its classing of a given order agreed with a second analysis for all 137 antiferromagnets in our tests, so it is as sure as the calculated order and structure."}, "notes": ["These values belong to the calculated collinear order, which may well not be the real one, and another order would have others.", "The remaining notes are on the crystal's structure and ground state.", "In our tests on oxides of divalent Mn or Ni, the gap in r²SCAN with a U was mostly too narrow, by up to 1.8 eV.", "r²SCAN+U can choose the wrong magnetic order, or give one to a crystal that really has none."], "structure": {"cell": {"a": 5.405, "c": 12.856}, "sites": [["Lu", "6c", 0, 0, 0.2668], ["Ni", "3a", 0, 0, 0], ["Ge", "3b", 0, 0, 0.5], ["O", "18f", 0.0283, 0.4126, 0.2522]], "relaxed_in": "r²SCAN+U (U = 2.4 eV on Ni)", "starting_structure": "a calculated one from the Alexandria database"}, "values": {"is_altermagnet": false, "largest_spin_moment_within_a_sphere_μB": 1.7}, "ground_state": {"method": "r²SCAN+U", "program": "dft", "energy_above_hull_meV_per_atom": 99, "magnetic_order": "antiferromagnetic"}, "notes_on_the_results": {"notes": ["In the calculated order, spins are opposed in 2/3 of the Ni–Ni pairs at 5.30 Å and in 2/3 at 5.40 Å. The real crystal's pattern can be another.", "It isn't an altermagnet, since a translation takes one spin's atoms to the other's, which makes the two spins' bands the same at every k-point. None of the orders that were searched is one."]}}